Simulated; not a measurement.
{"formula": "V2Se3", "space_group": "P2_1/m", "property": "pair of antisites", "of": {"defect": "Se and V on each other's sites", "ends_as": "another defect, in which an exchanged atom lies far from the site that it was given", "charge": 0}, "method": {"name": "r²SCAN supercell, relaxed in a fixed cell", "program": "dft", "known_error": "It wasn't checked against measurement; in our tests larger cells changed it by up to 0.52 eV, and may change it by more where the two atoms aren't neighbours or leave their sites."}, "notes": ["Two nearby atoms of unlike elements, from among Se and V, were exchanged in a ferrimagnetic supercell of 60 atoms that repeats every 9.7 Å, and all atoms were relaxed in the fixed cell.", "An element's sites are numbered in the order in which the structure lists them.", "The remaining notes are on the crystal's structure and ground state.", "r²SCAN can give a metal moments that are too large, or that the real one lacks, and can choose the wrong order.", "r²SCAN's large moments on V made several metals' volumes over 5% too large in our tests."], "caution": "Some of these results are doubtful; see the notes after them.", "values": {"energy_to_exchange_two_nearby_atoms_eV": 6.48}, "structure": {"cell": {"a": 6.329, "b": 3.648, "c": 8.92, "beta": 103.43}, "sites": [["V", "2e", 0.1126, 0.25, 0.143], ["V", "2e", 0.2931, 0.25, 0.5048], ["Se", "2e", 0.5211, 0.25, 0.3183], ["Se", "2e", 0.7433, 0.25, -0.002], ["Se", "2e", 0.9645, 0.25, 0.6541]], "relaxed_in": "r²SCAN", "starting_structure": "a calculated one from the Open Quantum Materials Database"}, "ground_state": {"method": "r²SCAN", "program": "dft", "energy_above_hull_meV_per_atom": 12, "magnetic_order": "ferrimagnetic", "kind_of_order_is_decided_in_this_method": false}, "notes_on_the_results": {"notes": ["Those differ slightly, which adds to the error of any difference between the runs, and can by itself fail a check.", "The cheapest pair that stays exchanged is Se1–V2 (4.39 Å), whose exchange takes 6.48 eV.", "The exchanged V ends 2.4 Å from the site that it was given, so the energy is that of what the swap turns into, and not of a plain pair of antisites. The distances that shorten by 0.4 Å or more, to under 3.6 Å, are 2 Se–V from 3.46 to 2.52 Å, 1 Se–V from 3.65 to 2.53 Å, 1 Se–V from 5.03 to 2.58 Å and 1 Se–V from 3.69 to 2.63 Å. One V atom moves by 2.4 Å.", "The exchanged atoms' moments: V +2.3 μB, against −1.8 on its own site. Each is counted in a sphere whose size follows the atom's shortest bond, so part of a change can come from that. It has a net moment of 2.07 μB.", "A learned potential (PET-OMat) gave DFT its first guesses, and found no other low minimum by pushing the atoms around this pair, leaving aside any in which it goes back. Also relaxed: Se2–V1 (4.36 Å), 0.03 eV higher; Se1–V1 (4.38 Å), 0.22 eV higher; Se3–V2 (4.15 Å) from its first guess, 0.23 eV higher; Se1–V1 (4.53 Å), 0.23 eV higher; Se2–V2 (4.65 Å) from a pushed guess, 0.43 eV higher; another Se2–V2 (4.65 Å) from a pushed guess, 0.43 eV higher; Se1–V2 (4.78 Å) from its first guess, 0.44 eV higher; Se2–V2 (4.85 Å), 0.50 eV higher; Se2–V2 (4.80 Å), 0.50 eV higher; Se2–V1 (4.47 Å), 0.72 eV higher; Se2–V2 (4.65 Å) from its first guess, 0.89 eV higher; another Se2–V2 (4.65 Å) from its first guess, 0.89 eV higher; and 4 more. Part of that comparison is only on the relaxation's coarser k-points. Se3–V2 (2.72 Å), Se2–V1 (2.39 Å), Se3–V2 (2.63 Å), Se2–V1 (2.50 Å), Se1–V2 (2.44 Å), Se1–V2 (2.52 Å), Se3–V1 (2.69 Å) and Se1–V1 (2.69 Å) don't count, since on relaxing one of the two atoms goes back to its own site. But the exchange of Se3–V2 (2.72 Å) then leaves another defect, with an atom of V 2.7 Å from the nearest V site. That takes only about 1.2 eV, on the relaxation's k-points and with no further check, so the crystal may disorder more easily than its swap suggests. A further pair was relaxed only with that potential, which can't rule out Se3–V1 (4.24 Å). The relaxation kept any symmetry that the pair has, which may be all that stops its atoms from going back.", "The remaining notes are on the crystal's structure and ground state.", "Another structure of this formula, one built by analogy in space group P-1, lies 8 meV per atom below the crystal.", "Its opposed V moments are equal, as in an antiferromagnet, and it counts as ferrimagnetic only because no symmetry relates their sites.", "The ground state's bands, in r²SCAN, touch or overlap only slightly, and that functional can close a real gap."]}, "run_times": {"this_property": ["The learned potential PET-OMat, relaxations of a supercell with an antisite pair, 2 runs (60 atoms): 53 s (12 defect positions) and 53 s (10 defect positions) on 16 vCPUs (AMD EPYC).", "r²SCAN relaxation in a fixed cell, 20 runs (60 atoms, 16 k-points, spin-polarised): from 2.9 min (5 steps) to 20 min (21 steps) on 16 vCPUs (AMD EPYC), summing to 2.5 h.", "r²SCAN single point, 29 runs (spin-polarised): from 36 s (10 atoms, 720 k-points) to 12 min (60 atoms, 120 k-points) on 16 vCPUs (AMD EPYC), summing to 94 min.", "r²SCAN single point (10 atoms, 96 k-points, spin-polarised): 19 s on 4 vCPUs (AMD EPYC).", "r²SCAN relaxation in a fixed cell, with its SCF unconverged, 2 runs (60 atoms, 16 k-points, spin-polarised): 45 min and 2.4 h (7 steps) on 16 vCPUs (AMD EPYC).", "r²SCAN relaxation in a fixed cell, 2 runs (60 atoms, 16 k-points, spin-polarised): 3.4 h (17 steps) and 6.0 h (22 steps) on 32 vCPUs.", "r²SCAN relaxation in a fixed cell, 6 runs (60 atoms, 16 k-points, spin-polarised): from 47 min (10 steps) to 2.6 h (22 steps) on 16 vCPUs (AMD EPYC), summing to 8.7 h.", "Together these used 557 vCPU-hours.", "Its runs, timed or not, include those on the perfect crystal."]}}